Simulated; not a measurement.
{"formula": "Cs2RbGdF6", "space_group": "Fm-3m", "property": "magnetic ground state among collinear orders", "method": {"name": "r²SCAN", "program": "dft", "known_error": "On compounds whose moments are Gd's in our tests, it told rightly whether a magnet has a net moment or is an antiferromagnet in 74 of 88, and gave a net moment to 14 of the 68 antiferromagnets. Its competing phases and elements may have used any of our builds. Put on one zero, their energies agreed within 0.13 meV per atom in nine of ten, but about one magnetic run in fifty ended in another state."}, "notes": ["The moments are spins alone, and a site's is that within a sphere whose radius is about 0.4 of its atom's shortest bond.", "The gap of a halide in r²SCAN is typically 25 to 35% too narrow, by our tests."], "caution": "Some of these results are doubtful; see the notes after them.", "structure": {"cell": {"a": 9.734}, "sites": [["Cs", "8c", 0.25, 0.25, 0.25], ["Rb", "4a", 0, 0, 0], ["Gd", "4b", 0.5, 0.5, 0.5], ["F", "24e", 0.2732, 0, 0]], "relaxed_in": "r²SCAN", "starting_structure": "a calculated one from the Open Quantum Materials Database"}, "values": {"magnetic_order": "ferromagnetic", "kind_of_order_is_decided_in_this_method": false, "net_moment_μB_per_formula_unit": 7.0, "magnetisation_T": 0.35, "site_moments_μB": {"Gd": 6.83}}, "ground_state": {"method": "r²SCAN", "program": "dft", "energy_above_hull_meV_per_atom": 17}, "notes_on_the_results": {"notes": ["The lowest orders that were compared lie within 1 meV per magnetic atom of each other, so in this method the crystal would order only below about 10 K, if at all, unless other pairs of spins couple more strongly.", "The crystal lies 17 meV per atom above another structure of this formula, one built by analogy with a form of Cs₂RbBiF₆, in space group P2_1/c.", "The magnetic order is undecided, since the lowest states are too close to rank with confidence. One of them has opposed spins and no net moment, and the values are for another.", "This is the lowest state found from three collinear starts. With the full k-points, and relaxed only where that promised a gain, the best other state, in which the share of Gd–Gd pairs that are opposed is 2/3 at 6.88 Å, lies within 0.1 meV per Gd of it."]}}